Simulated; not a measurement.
{"formula": "K2SrF6", "space_group": "P-1", "property": "spin–orbit splittings at the band edges", "method": {"name": "r²SCAN with spin–orbit coupling", "program": "dft", "known_error": "In our tests on 11 semiconductors with no atom heavier than tellurium, r²SCAN's split-off energies were typically 5% under the measured ones (in Carrier and Wei, arXiv:cond-mat/0403409), while its gaps are usually too narrow, and its spin splittings have had only one test against measurement (Sakano et al., arXiv:1205.3005)."}, "notes": ["The bands, and so the gap, were made self-consistent with spin–orbit coupling, with no atom moved.", "The crystal has an inversion, which with time reversal keeps every level twofold, so no band's spins are split.", "Coordinates of k are in the reciprocal axes of the conventional cell.", "The remaining notes are on the crystal's structure and ground state.", "The gap of a halide in r²SCAN is typically 25 to 35% too narrow, by our tests."], "values": {"r²SCAN_gap_without_the_coupling_eV": 2.22, "r²SCAN_gap_with_the_coupling_eV": 2.22, "valence_top_at": "near k = (0.11, −0.25, 0.04)", "conduction_bottom_at": "near k = (0.03, −0.46, 0.33)", "valence_spin_splitting_meV": 0, "valence_spin_splitting_coefficient_α_eV_Å": 0, "conduction_spin_splitting_meV": 0, "conduction_spin_splitting_coefficient_α_eV_Å": 0}, "structure": {"cell": {"a": 3.686, "b": 6.34, "c": 6.975, "alpha": 104.9, "beta": 98.69, "gamma": 106.64}, "sites": [["K", "2i", 0.1497, 0.3987, 0.7062], ["Sr", "1a", 0, 0, 0], ["F", "2i", 0.2045, 0.3044, 0.3226], ["F", "2i", 0.4167, 0.0832, 0.4516], ["F", "2i", 0.4062, 0.7664, 0.0622]], "relaxed_in": "r²SCAN", "starting_structure": "a calculated one from the Alexandria database"}, "ground_state": {"method": "r²SCAN", "program": "dft", "energy_above_hull_meV_per_atom": 75, "magnetic_order": "none"}, "notes_on_the_results": {"notes": ["Without the coupling, neither edge is a threefold level that lies clear of the other bands, so no split-off energy is given."]}, "run_times": {"this_property": ["r²SCAN+SOC single point with band energies (9 atoms, 72 k-points, with a search for the band edges over many further k-points): 13 s on 16 vCPUs (Intel Xeon)."]}}